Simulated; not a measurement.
{"formula": "Pd2Pt5Sb", "space_group": "Pbam", "property": "Mössbauer parameters", "of": {"nucleus": "121Sb"}, "method": {"name": "r²SCAN", "program": "dft", "known_error": "In our tests its isomer shifts missed 16 measured ones by 0.5 mm/s on average, and its quadrupole couplings missed 83 measured ones of various elements, three of them Sb's, by 10% in the median."}, "notes": ["The parameters are for atoms at rest. Velocities are for the γ ray of 37.13 keV. The coupling is eQVzz, for the ground level's tabulated quadrupole moment Q of −543 mb (Stone, IAEA, INDC(NDS)-0833, 2021).", "The isomer shift is against InSb, from the density at the nucleus by a straight line that is fitted to the measured shifts of 16 sites. In our tests that line put InSb itself at +0.47 mm/s, and not at zero. How well it ranks similar crystals hasn't been tested.", "Spin–orbit coupling is left out, which can move the gradients at and beside Pt and Sb. In our tests it moved some heavy elements' by next to nothing, and Bi's in Bi₂Se₃ by over half."], "structure": {"cell": {"a": 5.617, "b": 11.204, "c": 4.004}, "sites": [["Pd", "4g", 0.2382, 0.3775, 0], ["Pt", "2b", 0, 0, 0.5], ["Pt", "4g", 0.2359, 0.1281, 0], ["Pt", "4h", 0.0127, 0.7481, 0.5], ["Sb", "2d", 0, 0.5, 0.5]], "relaxed_in": "r²SCAN", "starting_structure": "a calculated one from the Alexandria database"}, "values": {"sites": {"Sb": {"isomer_shift_mm_per_s": 1.86, "quadrupole_coupling_mm_per_s": 2.18, "Vzz_1e21_V_per_m2": -4.98, "asymmetry": 0.7, "Vzz_axis": "at 53° to its shortest bond (to Pd)"}}}, "ground_state": {"method": "r²SCAN", "program": "dft", "energy_above_hull_meV_per_atom": 39, "magnetic_order": "none"}, "notes_on_the_results": {"notes": ["By Löwdin's projections, Sb's valence shell holds 1.57 s and 3.12 p electrons, of which the p orbital along the axis of Vzz holds 1.06 electrons, and the two across it 1.03 each on average. These counts move charge from anions to cations, so they compare only between sites with like neighbours, and to about 0.03 electron. In our tests an imbalance of under 0.2 electron followed the gradient poorly. In a few test crystals an s electron was worth about −19 mm/s of shift, and a p electron +1."]}, "run_times": {"this_property": ["r²SCAN single point with electric field gradients, 2 runs (16 atoms): 39 s (378 k-points) and 60 s (704 k-points) on 16 vCPUs (Intel Xeon).", "r²SCAN single point (16 atoms, 378 k-points): 53 s on 16 vCPUs (Intel Xeon).", "Together these used 41 vCPU-minutes."]}}